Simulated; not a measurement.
{"material": "amorphous Ge₂₉Si₂₁Te₂₇Se₂₃", "family": "selector and phase-change alloys", "design": {"base": "Ge", "second": "Si", "second_percent": 21, "third": "Se", "third_percent": 23, "fourth": "Te", "fourth_percent": 27}, "nominal_atomic_percent": {"Ge": 29.0, "Se": 23.0, "Si": 21.0, "Te": 27.0}, "method": "One cell of this glass, which learned potentials quenched from the melt and DFT then relaxed. One cell's values scatter about the glass's. The melts were cooled under a load, which was chosen to bring six trial glasses near their measured densities. So fast a quench leaves more disorder than a real glass has, and the composition may really crystallise or unmix. VASP then calculated the cells in r²SCAN+rVV10 at one k-point, without spin. A cell counts as relaxed if no force is over 0.15 eV/Å. A learned potential proposes how the ions follow a strain or a field, and directions in which it slides are pinned. That can leave one cell's modulus a fifth too high. The moduli are Voigt's averages, an upper bound. Neighbours are counted within 0.4 Å of the sum of their covalent radii but not across four-membered rings, and their means are over the atoms. The mean bond length averages each kind of bond's median. The formation energy is from the elements' crystals and molecules, whose runs had their own cutoff and k-meshes, with no correction. The electrons' responses are plain r²SCAN's. The spectrum is of independent electrons on a finer mesh, with the empty bands raised by HSE06's shift. Tauc's line is fitted where α is 100,000 to 400,000 per cm. The index is at 1550 nm, from that spectrum alone. The index leaves out the defects' absorption, below the Tauc gap or under 0.25 eV in r²SCAN. A nearly gapless cell's index can be a fifth from the others'.", "check_against_measurements": {"summary": "Against measurements on chalcogenide films and glasses, this method's mean error, and its root-mean-square error in a change, were: density 3% low and 4% (32 cases, and 1 with no value); Young's modulus 14% low and 20% (32 cases); index 7% high and 11% (18 cases); dielectric constant κ 4% high and 24% (8 cases, and 2 with no value); Tauc gap 22% low and 29% (27 cases). Over amorphous materials of all sorts, they were 1% high and 2% for 50 bond lengths, and 1% high and 13% for 53 coordination numbers. Between like materials the Tauc gap did no better than predicting no change. There were too few cases to judge dielectric constant κ. No formation energy or thermal conductivity was compared.", "properties": {"density": {"bar": "met", "least_change_taken_as_resolved": "10%"}, "Young's modulus": {"bar": "missed, with an error in a change of 20%, against a bar of 13% and 44% for predicting no change", "least_change_taken_as_resolved": "22%"}, "refractive index": {"bar": "missed, with an error in a change of 11%, against a bar of 3.5% and 22% for predicting no change", "least_change_taken_as_resolved": "13%"}, "mean bond length": {"bar": "missed, with an error in a change of 2.7% among films, against a bar of 2% and 22% for predicting no change", "least_change_taken_as_resolved": "4%"}, "mean coordination number": {"bar": "missed, with an error in a change of 13% (15% among films), against a bar of 10% and 69% for predicting no change", "least_change_taken_as_resolved": "17%"}}, "failed": {"Tauc gap, between like materials": "an error in a change of 29%, against a bar of 9% and 24% for predicting no change"}}, "atoms_in_the_cell": {"Ge": 29, "Se": 23, "Si": 21, "Te": 27}, "density_g_per_cm3": 4.556, "youngs_modulus_gpa": 29.48, "mean_coordination": 3.0, "mean_bond_length_angstrom": 2.477, "formation_energy_ev_per_atom": -0.054, "static_dielectric_constant": 17.192, "refractive_index": 3.577, "tauc_gap_ev": 0.813, "bulk_modulus_gpa": 23.732, "shear_modulus_gpa": 11.4, "electronic_dielectric_constant": 11.136, "hse06_gap_between_levels_at_gamma_ev": 0.999, "failures": [], "structure_from_the_learned_potential": {"cubic_cell_side_angstrom": 14.27, "positions_angstrom": {"Ge": [[14.085, 8.432, 8.004], [14.264, 12.878, 0.631], [8.975, 6.096, 11.908], [5.81, 7.168, 3.642], [8.486, 4.395, 10.179], [1.871, 7.455, 4.233], [0.299, 2.858, 0.756], [12.641, 4.889, 12.337], [12.069, 3.067, 10.654], [0.607, 9.102, 5.557], [8.525, 4.552, 13.782], [7.833, 1.459, 4.8], [14.071, 2.817, 9.302], [13.637, 11.659, 2.694], [11.291, 6.866, 11.686], [5.953, 1.239, 8.467], [1.561, 4.417, 9.871], [12.528, 0.336, 14.002], [8.093, 12.416, 8.109], [12.311, 9.687, 2.286], [1.189, 11.223, 4.276], [12.279, 3.902, 0.312], [4.016, 7.387, 5.313], [6.997, 13.554, 3.71], [0.815, 5.282, 12.049], [3.973, 4.123, 1.074], [10.651, 9.888, 10.41], [1.636, 6.923, 9.168], [12.179, 11.497, 9.301]], "Se": [[14.147, 1.519, 3.164], [10.604, 3.871, 3.935], [4.031, 5.526, 6.734], [8.778, 0.623, 8.089], [4.707, 12.961, 4.49], [4.168, 9.929, 10.206], [1.62, 2.548, 6.184], [10.95, 12.503, 13.487], [12.171, 1.643, 6.088], [13.474, 5.324, 6.181], [11.555, 10.72, 7.076], [4.396, 10.256, 14.002], [6.211, 9.382, 2.788], [7.439, 9.156, 8.376], [0.741, 11.223, 13.27], [7.384, 11.776, 11.331], [6.904, 4.895, 8.52], [4.409, 9.488, 6.417], [11.258, 0.798, 11.13], [5.253, 5.487, 12.092], [2.374, 8.389, 2.027], [5.538, 12.78, 8.189], [4.854, 2.344, 13.993]], "Si": [[5.053, 4.966, 9.871], [8.209, 9.773, 10.48], [3.999, 6.701, 8.715], [3.309, 11.804, 3.127], [11.371, 5.139, 2.173], [4.107, 9.899, 2.001], [5.322, 11.903, 10.327], [13.873, 3.202, 6.963], [10.749, 12.5, 5.891], [5.142, 8.77, 8.488], [9.761, 12.495, 1.151], [12.052, 12.921, 3.992], [13.583, 0.116, 4.937], [12.23, 13.958, 9.34], [8.556, 4.715, 3.381], [0.454, 5.416, 4.172], [6.368, 3.673, 12.963], [10.901, 0.08, 7.418], [13.045, 6.512, 2.936], [2.891, 11.928, 13.561], [1.287, 3.169, 3.984]], "Te": [[13.377, 7.779, 0.786], [0.616, 1.508, 12.795], [7.555, 2.2, 11.343], [10.152, 2.51, 14.054], [7.845, 6.394, 5.087], [5.493, 6.268, 1.174], [3.717, 2.828, 9.775], [11.221, 7.656, 9.18], [10.561, 3.945, 8.71], [10.571, 0.149, 2.618], [9.168, 6.312, 1.435], [12.378, 8.374, 4.612], [1.032, 13.044, 6.148], [3.845, 13.432, 11.705], [1.402, 7.753, 11.648], [7.238, 12.863, 1.143], [0.33, 10.626, 9.486], [7.12, 2.888, 2.579], [11.464, 9.237, 12.776], [3.71, 3.016, 3.389], [7.465, 8.202, 12.263], [2.602, 13.557, 1.294], [1.664, 5.171, 0.283], [0.421, 0.294, 9.28], [8.325, 11.788, 5.382], [9.778, 10.171, 2.15], [5.495, 1.915, 6.05]]}}, "structure_relaxed_by_dft": {"cubic_cell_side_angstrom": 14.261, "positions_angstrom": {"Ge": [[14.046, 8.48, 7.894], [0.024, 12.887, 0.758], [8.922, 5.992, 11.889], [5.858, 7.154, 3.601], [8.479, 4.394, 10.063], [1.901, 7.404, 4.167], [0.274, 3.104, 0.938], [12.567, 4.821, 12.316], [12.029, 3.073, 10.549], [0.666, 9.052, 5.506], [8.463, 4.416, 13.735], [7.939, 1.377, 5.0], [14.065, 2.864, 9.22], [13.603, 11.569, 2.735], [11.206, 6.775, 11.658], [5.492, 1.034, 8.717], [1.425, 4.598, 9.867], [12.652, 0.433, 0.033], [8.212, 12.383, 8.136], [12.241, 9.634, 2.164], [1.213, 11.21, 4.29], [12.21, 3.895, 0.327], [4.05, 7.32, 5.278], [6.995, 13.562, 3.767], [0.684, 5.407, 12.06], [3.958, 3.922, 0.733], [10.625, 9.866, 10.418], [1.567, 7.06, 9.122], [12.202, 11.492, 9.329]], "Se": [[14.23, 1.317, 3.114], [10.656, 3.951, 3.971], [3.9, 5.528, 6.807], [8.919, 0.597, 8.026], [4.666, 13.057, 4.513], [4.127, 9.963, 10.162], [1.681, 2.522, 5.989], [11.103, 12.572, 13.627], [12.207, 1.626, 6.023], [13.513, 5.29, 6.095], [11.48, 10.642, 7.134], [4.394, 10.29, 13.994], [6.169, 9.442, 2.889], [7.386, 9.198, 8.331], [0.721, 11.335, 13.246], [7.375, 11.716, 11.371], [6.831, 5.075, 8.53], [4.363, 9.448, 6.381], [11.3, 0.822, 11.098], [5.209, 5.226, 12.189], [2.385, 8.444, 1.984], [5.682, 12.739, 8.184], [5.341, 1.909, 14.163]], "Si": [[5.02, 5.01, 9.915], [8.174, 9.725, 10.459], [3.942, 6.749, 8.769], [3.316, 11.867, 3.113], [11.325, 5.199, 2.155], [4.114, 9.943, 2.016], [5.337, 11.89, 10.329], [13.987, 3.178, 6.855], [10.779, 12.424, 5.89], [5.112, 8.777, 8.459], [9.776, 12.565, 1.205], [12.072, 12.898, 4.011], [13.628, 0.064, 4.949], [12.297, 13.958, 9.34], [8.583, 4.796, 3.5], [0.467, 5.355, 4.068], [6.419, 3.343, 12.871], [11.012, 0.035, 7.391], [13.079, 6.519, 2.854], [2.898, 11.955, 13.533], [1.3, 3.126, 3.689]], "Te": [[13.469, 7.714, 0.676], [0.639, 1.64, 13.016], [7.613, 2.083, 11.03], [10.121, 2.432, 14.056], [8.01, 6.684, 5.07], [5.55, 6.146, 1.225], [3.483, 3.005, 9.671], [11.102, 7.597, 9.17], [10.564, 4.0, 8.581], [10.569, 0.187, 2.73], [9.092, 6.244, 1.394], [12.392, 8.354, 4.538], [0.921, 12.919, 6.301], [3.859, 13.45, 11.662], [1.02, 7.912, 11.544], [7.237, 12.94, 1.16], [0.4, 10.684, 9.396], [7.137, 2.91, 2.875], [11.334, 9.111, 12.805], [3.761, 3.131, 3.293], [7.317, 8.033, 12.115], [2.64, 13.597, 1.259], [1.417, 5.431, 0.286], [0.496, 0.328, 9.322], [8.332, 11.723, 5.421], [9.701, 10.272, 2.2], [5.689, 2.002, 6.344]]}}, "run_times": ["melt and quench on a learned NEP in LAMMPS, and an anneal on PET-MAD-S 1.6, 6 runs (100 atoms): 1,231 to 1,301 s each on 4 vCPUs (AMD EPYC).", "r²SCAN+rVV10 relaxation in VASP, 6 runs (100 atoms): 384 to 1,378 s each on 16 vCPUs (AMD EPYC).", "r²SCAN response to a field in VASP, 4 runs (100 atoms): 1,040 to 3,970 s each on 16 vCPUs (AMD EPYC, Intel Xeon).", "r²SCAN+rVV10 force constants in VASP, 4 runs (100 atoms): 590 to 805 s each on 16 vCPUs (AMD EPYC).", "r²SCAN+rVV10 elastic constants in VASP, 6 runs (100 atoms): 520 to 1,258 s each on 16 vCPUs (AMD EPYC, Intel Xeon).", "HSE06 levels in VASP, 4 runs (100 atoms): 132 to 255 s each on 16 vCPUs (AMD EPYC, Intel Xeon).", "r²SCAN optical spectrum in VASP, 4 runs (100 atoms): 382 to 1,170 s each on 16 vCPUs (AMD EPYC, Intel Xeon)."]}